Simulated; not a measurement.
{"series": "Ions by the loss of F from SnFClₙ, in the gas", "what_changes": "the number of Cl ligands, n", "about": "These values are gathered from the members' own records, and the series may have further members that aren't given here. A pair of members is compared in the methods that have both. The methods disagree on it if two put it in opposite orders, each by more than any stated margin, and it's otherwise too close to tell if one is within that margin. Signs are counted likewise. A percentage is null where the mean size is within the margin. Agreement between methods doesn't show that they're right.", "quantities": [{"quantity": "the threshold at 0 K of dissociative attachment, with the electron on what is lost, in eV", "methods_and_checks": ["A threshold is the least energy that an electron has to bring for the parts at rest, with no barrier or resonance calculated, and a negative one means that the step gives out energy. Single points in PySCF, in a triple-zeta basis with diffuse functions (quadruple zeta for CCSD(T)), on ωB97X-D3(BJ) structures, with a shared spin–orbit shift and, unless the value is vertical, zero-point energy. A member may never have been made. Each ion has the lowest form that any start reached. Other isomers weren't searched for, and may lie lower. Thresholds of attachment aren't checked against measurements."], "members": [{"member": "e⁻ + SnF → Sn + F⁻", "note": "One determinant may give only part of the spin–orbit lowering of the free Sn, so thresholds that produce it may be too high.", "ωB97M-V": 1.59, "PBE0-D3(BJ)": 1.6, "r²SCAN-D4": 1.69, "B2GP-PLYP-D3(BJ)": 1.55, "CCSD(T)": 1.55}, {"member": "e⁻ + SnFCl → SnCl + F⁻", "ωB97M-V": 1.74, "PBE0-D3(BJ)": 1.74, "r²SCAN-D4": 1.83, "B2GP-PLYP-D3(BJ)": 1.71, "CCSD(T)": 1.77}, {"member": "e⁻ + SnFCl2 → SnCl2 + F⁻", "ωB97M-V": -0.46, "PBE0-D3(BJ)": -0.38, "r²SCAN-D4": -0.23, "B2GP-PLYP-D3(BJ)": -0.58, "CCSD(T)": -0.48}, {"member": "e⁻ + SnFCl3 → SnCl3 + F⁻", "ωB97M-V": 1.26, "PBE0-D3(BJ)": 1.2, "r²SCAN-D4": 1.24, "B2GP-PLYP-D3(BJ)": 1.18, "CCSD(T)": 1.36}], "agreement": {"margin": 0.05, "all methods": {"on_each_member's_sign": {"agree": 4, "disagree": 0}, "on_each_pair's_order": {"agree": 6, "disagree": 0}}, "PBE0-D3(BJ) against ωB97M-V": {"on_each_member's_sign": {"agree": 4, "disagree": 0}, "on_each_pair's_order": {"agree": 6, "disagree": 0}, "mean_difference": 0.0075, "mean_absolute_difference_as_percent_of_the_mean_size": 3.0, "mean_absolute_difference_in_changes_between_members_as_percent_of_their_mean_size": 6.2}, "r²SCAN-D4 against ωB97M-V": {"on_each_member's_sign": {"agree": 4, "disagree": 0}, "on_each_pair's_order": {"agree": 6, "disagree": 0}, "mean_difference": 0.1, "mean_absolute_difference_as_percent_of_the_mean_size": 8.7, "mean_absolute_difference_in_changes_between_members_as_percent_of_their_mean_size": 11.0}, "B2GP-PLYP-D3(BJ) against ωB97M-V": {"on_each_member's_sign": {"agree": 4, "disagree": 0}, "on_each_pair's_order": {"agree": 6, "disagree": 0}, "mean_difference": -0.0675, "mean_absolute_difference_as_percent_of_the_mean_size": 5.3, "mean_absolute_difference_in_changes_between_members_as_percent_of_their_mean_size": 4.5}, "CCSD(T) against ωB97M-V": {"on_each_member's_sign": {"agree": 4, "disagree": 0}, "on_each_pair's_order": {"agree": 6, "disagree": 0}, "mean_difference": 0.0175, "mean_absolute_difference_as_percent_of_the_mean_size": 3.8, "mean_absolute_difference_in_changes_between_members_as_percent_of_their_mean_size": 6.8}}}, {"quantity": "the threshold at 0 K of dissociative ionisation, in eV", "methods_and_checks": ["A threshold is the least energy that an electron has to bring for the parts at rest, with no barrier or resonance calculated, and a negative one means that the step gives out energy. Single points in PySCF, in a triple-zeta basis with diffuse functions (quadruple zeta for CCSD(T)), on ωB97X-D3(BJ) structures, with a shared spin–orbit shift and, unless the value is vertical, zero-point energy. A member may never have been made. Each ion has the lowest form that any start reached. Other isomers weren't searched for, and may lie lower. The check that follows covers only the members that are marked as within it. On 16 measured thresholds of dissociative ionisation (of halomethanes, three hydrides and three carbonyls), ωB97M-V is off by a mean of 0.25 eV (2.1%), which passes the limit of 3% that was set beforehand, as do its trends."], "members": [{"member": "e⁻ + SnF → Sn⁺ + F + 2 e⁻", "ωB97M-V": 11.97, "PBE0-D3(BJ)": 11.97, "r²SCAN-D4": 12.23, "B2GP-PLYP-D3(BJ)": 11.96, "CCSD(T)": 12.03}, {"member": "e⁻ + SnFCl → SnCl⁺ + F + 2 e⁻", "ωB97M-V": 12.23, "PBE0-D3(BJ)": 12.15, "r²SCAN-D4": 12.36, "B2GP-PLYP-D3(BJ)": 12.19, "CCSD(T)": 12.27}, {"member": "e⁻ + SnFCl2 → SnCl2⁺ + F + 2 e⁻", "ωB97M-V": 12.82, "PBE0-D3(BJ)": 12.68, "r²SCAN-D4": 12.87, "B2GP-PLYP-D3(BJ)": 12.74, "CCSD(T)": 12.87}, {"member": "e⁻ + SnFCl3 → SnCl3⁺ + F + 2 e⁻", "ωB97M-V": 13.27, "PBE0-D3(BJ)": 13.11, "r²SCAN-D4": 13.3, "B2GP-PLYP-D3(BJ)": 13.22, "CCSD(T)": 13.35}], "agreement": {"margin": 0.05, "all methods": {"on_each_member's_sign": {"agree": 4, "disagree": 0}, "on_each_pair's_order": {"agree": 6, "disagree": 0}}, "PBE0-D3(BJ) against ωB97M-V": {"on_each_member's_sign": {"agree": 4, "disagree": 0}, "on_each_pair's_order": {"agree": 6, "disagree": 0}, "mean_difference": -0.095, "mean_absolute_difference_as_percent_of_the_mean_size": 0.8, "mean_absolute_difference_in_changes_between_members_as_percent_of_their_mean_size": 12.0}, "r²SCAN-D4 against ωB97M-V": {"on_each_member's_sign": {"agree": 4, "disagree": 0}, "on_each_pair's_order": {"agree": 6, "disagree": 0}, "mean_difference": 0.117, "mean_absolute_difference_as_percent_of_the_mean_size": 0.9, "mean_absolute_difference_in_changes_between_members_as_percent_of_their_mean_size": 17.1}, "B2GP-PLYP-D3(BJ) against ωB97M-V": {"on_each_member's_sign": {"agree": 4, "disagree": 0}, "on_each_pair's_order": {"agree": 6, "disagree": 0}, "mean_difference": -0.045, "mean_absolute_difference_as_percent_of_the_mean_size": 0.4, "mean_absolute_difference_in_changes_between_members_as_percent_of_their_mean_size": 4.9}, "CCSD(T) against ωB97M-V": {"on_each_member's_sign": {"agree": 4, "disagree": 0}, "on_each_pair's_order": {"agree": 6, "disagree": 0}, "mean_difference": 0.0575, "mean_absolute_difference_as_percent_of_the_mean_size": 0.5, "mean_absolute_difference_in_changes_between_members_as_percent_of_their_mean_size": 2.9}}}, {"quantity": "the threshold at 0 K of dissociative attachment, with the electron on what remains, in eV", "methods_and_checks": ["A threshold is the least energy that an electron has to bring for the parts at rest, with no barrier or resonance calculated, and a negative one means that the step gives out energy. Single points in PySCF, in a triple-zeta basis with diffuse functions (quadruple zeta for CCSD(T)), on ωB97X-D3(BJ) structures, with a shared spin–orbit shift and, unless the value is vertical, zero-point energy. A member may never have been made. Each ion has the lowest form that any start reached. Other isomers weren't searched for, and may lie lower. Thresholds of attachment aren't checked against measurements."], "members": [{"member": "e⁻ + SnF → Sn⁻ + F", "ωB97M-V": 3.81, "PBE0-D3(BJ)": 3.57, "r²SCAN-D4": 3.62, "B2GP-PLYP-D3(BJ)": 3.78, "CCSD(T)": 3.66}, {"member": "e⁻ + SnFCl → SnCl⁻ + F", "ωB97M-V": 3.77, "PBE0-D3(BJ)": 3.58, "r²SCAN-D4": 3.67, "B2GP-PLYP-D3(BJ)": 3.76, "CCSD(T)": 3.75}, {"member": "e⁻ + SnFCl2 → SnCl2⁻ + F", "ωB97M-V": 1.28, "PBE0-D3(BJ)": 1.22, "r²SCAN-D4": 1.4, "B2GP-PLYP-D3(BJ)": 1.21, "CCSD(T)": 1.28}, {"member": "e⁻ + SnFCl3 → SnCl3⁻ + F", "ωB97M-V": 0.51, "PBE0-D3(BJ)": 0.43, "r²SCAN-D4": 0.55, "B2GP-PLYP-D3(BJ)": 0.41, "CCSD(T)": 0.58}], "agreement": {"margin": 0.05, "all methods": {"on_each_member's_sign": {"agree": 4, "disagree": 0}, "on_each_pair's_order": {"agree": 5, "disagree": 0, "too_close_to_tell": 1}}, "PBE0-D3(BJ) against ωB97M-V": {"on_each_member's_sign": {"agree": 4, "disagree": 0}, "on_each_pair's_order": {"agree": 5, "disagree": 0, "too_close_to_tell": 1}, "mean_difference": -0.143, "mean_absolute_difference_as_percent_of_the_mean_size": 6.1, "mean_absolute_difference_in_changes_between_members_as_percent_of_their_mean_size": 5.2}, "r²SCAN-D4 against ωB97M-V": {"on_each_member's_sign": {"agree": 4, "disagree": 0}, "on_each_pair's_order": {"agree": 5, "disagree": 0, "too_close_to_tell": 1}, "mean_difference": -0.0325, "mean_absolute_difference_as_percent_of_the_mean_size": 4.8, "mean_absolute_difference_in_changes_between_members_as_percent_of_their_mean_size": 8.6}, "B2GP-PLYP-D3(BJ) against ωB97M-V": {"on_each_member's_sign": {"agree": 4, "disagree": 0}, "on_each_pair's_order": {"agree": 5, "disagree": 0, "too_close_to_tell": 1}, "mean_difference": -0.0525, "mean_absolute_difference_as_percent_of_the_mean_size": 2.2, "mean_absolute_difference_in_changes_between_members_as_percent_of_their_mean_size": 2.5}, "CCSD(T) against ωB97M-V": {"on_each_member's_sign": {"agree": 4, "disagree": 0}, "on_each_pair's_order": {"agree": 5, "disagree": 0, "too_close_to_tell": 1}, "mean_difference": -0.025, "mean_absolute_difference_as_percent_of_the_mean_size": 2.6, "mean_absolute_difference_in_changes_between_members_as_percent_of_their_mean_size": 5.5}}}]}